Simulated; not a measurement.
{"formula": "YNi12B6", "space_group": "R-3m", "property": "relaxed structure and formation energy", "method": {"name": "r²SCAN", "program": "dft", "known_error": "On alloys and other crystals with few anions or none in our tests, it missed measured formation enthalpies by 0.05 eV per atom and volumes by 1.5% on average. Its competing phases and elements may have used one too. Put on one zero, their energies agreed within 0.13 meV per atom in nine of ten, but about one magnetic run in fifty ended in another state."}, "notes": ["A learned potential took the relaxation's first steps, and DFT finished it. No distortion of lower symmetry was looked for, except any that an order of spins or orbitals brings, so the crystal may be unstable against one.", "The hull is built from a list of measured and predicted phases of these elements, in the same method. Most of those were relaxed by a learned potential and then loosely by DFT, which in a few left the potential's cell as it was.", "In our tests the cohesive energies of 22 transition metals missed by 0.4 eV per atom on average, and a compound carries its elements' errors in proportion.", "The states at the Fermi level are averaged over about 0.1 eV.", "A label such as Ni1 counts that element's sites, in the structure's order."], "values": {"formation_energy_eV_per_atom": -0.398, "energy_above_hull_meV_per_atom": 0, "cohesive_energy_eV_per_atom": 5.51, "band_gap_eV": 0.0, "states_at_fermi_level_per_eV_per_atom": 0.47, "unenhanced_sommerfeld_coefficient_mJ_per_K2_per_mol_of_atoms": 1.1, "density_g_per_cm3": 7.61, "volume_Å3_per_atom": 9.86, "magnetic_order": "none", "dimensions_of_bonding": 3, "is_polar": false, "nearest_neighbours_Å": {"Ni–B": 2.02, "Y–Ni": 3.04}, "neighbours": {"Y": "18 Ni (6 at 3.04 and 12 at 3.22 Å) and 6 B at 3.09 Å [6 more B at 3.65 Å]", "Ni1": "4 B (2 at 2.02 and 2 at 2.05 Å), 7 Ni at 2.46 to 2.54 Å and 2 Y at 3.22 Å", "Ni2": "3 B (2 at 2.07 and 1 at 2.08 Å), 9 Ni at 2.45 to 2.58 Å and 1 Y at 3.04 Å", "B": "7 Ni at 2.02 to 2.08 Å and 1 Y at 3.09 Å [BNi₇Y square antiprism]"}, "lowest_mixture_of_other_formulas": [{"formula": "Y3Ni19B10", "space_group": "C2/m", "share_of_atoms": 0.561, "formation_energy_eV_per_atom": -0.431, "structure_is_from": "the Materials Project"}, {"formula": "Ni2B", "space_group": "I4/mcm", "share_of_atoms": 0.368, "formation_energy_eV_per_atom": -0.288, "structure_is_from": "the Materials Project"}, {"formula": "Ni3B", "space_group": "Pnma", "share_of_atoms": 0.07, "formation_energy_eV_per_atom": -0.241, "structure_is_from": "the Materials Project"}], "energy_above_that_mixture_meV_per_atom": -33}, "structure": {"cell": {"a": 9.417, "c": 7.316}, "sites": [["Y", "3a", 0, 0, 0], ["Ni", "18g", 0.3695, 0, 0.5], ["Ni", "18h", 0.0889, 0.9111, 0.365], ["B", "18h", 0.1451, 0.8549, 0.6199]], "relaxed_in": "r²SCAN", "before_relaxation": {"source": "a calculated one from the Materials Project", "space_group": "R-3m", "cell": {"a": 9.492, "c": 7.396}, "sites": [["Y", "3a", 0, 0, 0], ["Ni", "18g", 0.369, 0, 0.5], ["Ni", "18h", 0.0887, 0.9113, 0.3649], ["B", "18h", 0.1439, 0.8561, 0.6222]]}}, "notes_on_the_results": {"notes": ["The formation energy is relative to hcp Y (ferromagnetic in r²SCAN, unlike the real metal; the moments lower it by about 40 meV per atom), ferromagnetic fcc Ni and α-rhombohedral B.", "Another structure of this formula, one from the Materials Project in space group Cmc2_1, lies 2 meV per atom below the crystal, which counts as a tie, and has nearly the same volume.", "The relaxed crystal is itself among the listed phases, one from the Materials Project, and the Materials Project or the COD lists a sample in its space group.", "No lower state came from starting with parallel or opposed spins."]}, "run_times": {"relaxation_and_ground_state": ["r²SCAN single point, 7 runs (19 atoms): from 9 s (176 k-points, light settings) to 45 s (176 k-points, spin-polarised, light settings) on 4 vCPUs (AMD EPYC), summing to 2.4 min.", "r²SCAN single point, 5 runs: from 11 s (19 atoms, 540 k-points) to 21 s (38 atoms, 108 k-points, spin-polarised, light settings) on 16 vCPUs (AMD EPYC), summing to 86 s.", "r²SCAN relaxation (19 atoms, 208 k-points, 5 steps): 9 s on 16 vCPUs (AMD EPYC).", "r²SCAN single point with band energies (19 atoms, 275 k-points, bands at 164 k-points): 17 s on 16 vCPUs (AMD EPYC).", "Together these used 40 vCPU-minutes."]}}